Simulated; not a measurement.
{"material": "amorphous Zr₀.₉Hf₀.₁O₂ on 4H-SiC", "family": "amorphous insulators on GaN and silicon carbide", "design": {"channel": "4H-SiC", "host": "Zr", "guest": "Hf", "share": 0.1, "nitrogen": 0}, "what": "one periodic stack of amorphous Zr₀.₉Hf₀.₁O₂ and 4H-SiC(0001), with two interfaces", "formula": "Hf3Zr28C120H24O74Si120", "method": "Quenched from the melt with the learned potential PET-MAD, and partly relaxed in r²SCAN with the channel's inner planes held. The barriers use this stack's line-up, HSE06 edges for the channel, and dielectric-dependent PBE0 edges for the vibrating glass. The channel is two mirrored halves, whose backs are capped with hydrogen and face each other across a gap.", "check_against_measurements": {"summary": "Barriers for holes were compared with 18 photoemission values from three groups, mostly of simple oxides on GaN. A change of insulator within one group's values was 0.63 eV off, against 1.03 eV for predicting no change, but among the metal oxides alone it was hardly better than predicting no change. Barriers for electrons failed the same check (1.6 eV off, no better than no change), and oxynitrides, the interface's own dipole and the other properties are unchecked.", "properties": {"barrier for holes": {"bar": "missed, with an error in a change of 0.63 eV, where 0.5 was allowed and predicting no change gives 1.03", "least_change_taken_as_resolved": "0.65 eV"}}, "failed": {"barrier for electrons": "an error in a change of 1.63 eV, against a bar of 0.50 and 1.60 for predicting no change"}}, "known_limit": "Against 12 measured cases on GaN and SiC, ten of this method's conduction edges were within about 0.8 eV, as often high as low. MgO's was about 3 eV too low, and that of an oxide of Al and Ti 1.5 eV too high. So a change in the barrier for electrons between insulators was no better than predicting none.", "caveats": ["By our own rule, a cell is partly crystallised if its cations' strongest Bragg peak is over half a perfect crystal's. Glassy ones have 0.15 to 0.4 of it, and some lie between.", "The hybrid's gaps of these glasses can miss those of real films by about 2 eV either way. Silica's is 9.9 eV against a measured 8.9 (Afanas'ev and Stesmans, 2000), and MgO's barriers on GaN are 2.3 eV for holes and 0.1 for electrons, against a measured 1.2 and 2.8 (Supardan and colleagues, 2019)."], "quench_ps": 13.8, "partly_crystallised": false, "strongest_bragg_peak_of_the_cations": 0.491, "barriers_ev": {"electrons": 0.638, "holes": 1.802}, "r2scan_gap_at_one_k_point_ev": 2.827, "largest_force_left_ev_angstrom": 0.071, "structure_from_learned_potential": {"lattice_angstrom": [[9.228, 5.328, 0.0], [-9.228, 5.328, 0.0], [0.0, 0.0, 43.998]], "sites_fractional": [["Si", 0.0024, 0.5037, 0.6219], ["Si", 0.1676, 0.8376, 0.6223], ["Si", 0.9969, 0.0022, 0.6239], ["Si", 0.1643, 0.3353, 0.621], ["Si", 0.3351, 0.6683, 0.6235], ["Si", 0.33, 0.1683, 0.6223], ["Si", 0.4999, 0.4984, 0.6239], ["Si", 0.6653, 0.8357, 0.6242], ["Si", 0.4968, 0.0014, 0.6241], ["Si", 0.6665, 0.3372, 0.624], ["Si", 0.8362, 0.6702, 0.6237], ["Si", 0.8326, 0.1694, 0.6231], ["C", 0.1704, 0.6711, 0.6085], ["C", 0.3337, 0.003, 0.6084], ["C", 0.163, 0.1673, 0.6084], ["C", 0.3345, 0.5016, 0.6089], ["C", 0.5001, 0.8359, 0.6096], ["C", 0.4988, 0.3342, 0.6087], ["C", 0.6663, 0.668, 0.6103], ["C", 0.8309, 0.0006, 0.609], ["C", 0.6646, 0.168, 0.61], ["C", 0.8339, 0.5031, 0.6089], ["C", 0.0003, 0.8372, 0.6089], ["C", 0.9984, 0.3351, 0.6078], ["Si", 0.1677, 0.6677, 0.5656], ["Si", 0.3337, 0.0004, 0.5656], ["Si", 0.1656, 0.1663, 0.5655], ["Si", 0.3339, 0.5005, 0.5657], ["Si", 0.5001, 0.834, 0.5661], ["Si", 0.4999, 0.3336, 0.5658], ["Si", 0.6666, 0.6668, 0.5663], ["Si", 0.8327, 0.9997, 0.566], ["Si", 0.666, 0.1667, 0.5663], ["Si", 0.8332, 0.5006, 0.5659], ["Si", 0.9999, 0.834, 0.5659], ["Si", 0.9994, 0.3334, 0.5653], ["C", 0.1667, 0.5, 0.5514], ["C", 0.3333, 0.8333, 0.5514], ["C", 0.1667, 1.0, 0.5514], ["C", 0.3333, 0.3333, 0.5514], ["C", 0.5, 0.6667, 0.5514], ["C", 0.5, 0.1667, 0.5514], ["C", 0.6667, 0.5, 0.5514], ["C", 0.8333, 0.8333, 0.5514], ["C", 0.6667, 1.0, 0.5514], ["C", 0.8333, 0.3333, 0.5514], ["C", 0.0, 0.6667, 0.5514], ["C", 0.0, 0.1667, 0.5514], ["Si", 0.1667, 0.5, 0.5084], ["Si", 0.3333, 0.8333, 0.5084], ["Si", 0.1667, 1.0, 0.5084], ["Si", 0.3333, 0.3333, 0.5084], ["Si", 0.5, 0.6667, 0.5084], ["Si", 0.5, 0.1667, 0.5084], ["Si", 0.6667, 0.5, 0.5084], ["Si", 0.8333, 0.8333, 0.5084], ["Si", 0.6667, 1.0, 0.5084], ["Si", 0.8333, 0.3333, 0.5084], ["Si", 0.0, 0.6667, 0.5084], ["Si", 0.0, 0.1667, 0.5084], ["C", 0.1667, 0.6667, 0.4941], ["C", 0.3333, 0.0, 0.4941], ["C", 0.1667, 0.1667, 0.4941], ["C", 0.3333, 0.5, 0.4941], ["C", 0.5, 0.8333, 0.4941], ["C", 0.5, 0.3333, 0.4941], ["C", 0.6667, 0.6667, 0.4941], ["C", 0.8333, 0.0, 0.4941], ["C", 0.6667, 0.1667, 0.4941], ["C", 0.8333, 0.5, 0.4941], ["C", 0.0, 0.8333, 0.4941], ["C", 0.0, 0.3333, 0.4941], ["Si", 0.1667, 0.6667, 0.4512], ["Si", 0.3333, 0.0, 0.4512], ["Si", 0.1667, 0.1667, 0.4512], ["Si", 0.3333, 0.5, 0.4512], ["Si", 0.5, 0.8333, 0.4512], ["Si", 0.5, 0.3333, 0.4512], ["Si", 0.6667, 0.6667, 0.4512], ["Si", 0.8333, 0.0, 0.4512], ["Si", 0.6667, 0.1667, 0.4512], ["Si", 0.8333, 0.5, 0.4512], ["Si", 0.0, 0.8333, 0.4512], ["Si", 0.0, 0.3333, 0.4512], ["C", 1.0, 0.5, 0.437], ["C", 0.1667, 0.8333, 0.437], ["C", 0.0, 0.0, 0.437], ["C", 0.1667, 0.3333, 0.437], ["C", 0.3333, 0.6667, 0.437], ["C", 0.3333, 0.1667, 0.437], ["C", 0.5, 0.5, 0.437], ["C", 0.6667, 0.8333, 0.437], ["C", 0.5, 1.0, 0.437], ["C", 0.6667, 0.3333, 0.437], ["C", 0.8333, 0.6667, 0.437], ["C", 0.8333, 0.1667, 0.437], ["Si", 1.0, 0.5, 0.3939], ["Si", 0.1667, 0.8333, 0.3939], ["Si", 0.0, 0.0, 0.3939], ["Si", 0.1667, 0.3333, 0.3939], ["Si", 0.3333, 0.6667, 0.3939], ["Si", 0.3333, 0.1667, 0.3939], ["Si", 0.5, 0.5, 0.3939], ["Si", 0.6667, 0.8333, 0.3939], ["Si", 0.5, 1.0, 0.3939], ["Si", 0.6667, 0.3333, 0.3939], ["Si", 0.8333, 0.6667, 0.3939], ["Si", 0.8333, 0.1667, 0.3939], ["C", 0.1667, 0.6667, 0.3796], ["C", 0.3333, 0.0, 0.3796], ["C", 0.1667, 0.1667, 0.3796], ["C", 0.3333, 0.5, 0.3796], ["C", 0.5, 0.8333, 0.3796], ["C", 0.5, 0.3333, 0.3796], ["C", 0.6667, 0.6667, 0.3796], ["C", 0.8333, 0.0, 0.3796], ["C", 0.6667, 0.1667, 0.3796], ["C", 0.8333, 0.5, 0.3796], ["C", 0.0, 0.8333, 0.3796], ["C", 0.0, 0.3333, 0.3796], ["H", 0.1667, 0.6667, 0.3553], ["H", 0.3333, 0.0, 0.3553], ["H", 0.1667, 0.1667, 0.3553], ["H", 0.3333, 0.5, 0.3553], ["H", 0.5, 0.8333, 0.3553], ["H", 0.5, 0.3333, 0.3553], ["H", 0.6667, 0.6667, 0.3553], ["H", 0.8333, 0.0, 0.3553], ["H", 0.6667, 0.1667, 0.3553], ["H", 0.8333, 0.5, 0.3553], ["H", 0.0, 0.8333, 0.3553], ["H", 0.0, 0.3333, 0.3553], ["Si", 0.0048, 0.5034, 0.9999], ["Si", 0.169, 0.8361, 0.0005], ["Si", 0.0028, 0.0044, 0.0013], ["Si", 0.171, 0.3364, 0.0005], ["Si", 0.3362, 0.6709, 0.0004], ["Si", 0.3351, 0.1664, 0.9989], ["Si", 0.5077, 0.5059, 0.9986], ["Si", 0.6722, 0.836, 0.9996], ["Si", 0.5015, 0.005, 0.9977], ["Si", 0.6681, 0.3337, 0.9995], ["Si", 0.8388, 0.6682, 0.002], ["Si", 0.8364, 0.1717, 0.9999], ["C", 0.1685, 0.6691, 0.0144], ["C", 0.3361, 0.0024, 0.0142], ["C", 0.1711, 0.1702, 0.0142], ["C", 0.3384, 0.5032, 0.0135], ["C", 0.5043, 0.8382, 0.0126], ["C", 0.5016, 0.3351, 0.0127], ["C", 0.6707, 0.6695, 0.0149], ["C", 0.8357, 0.0043, 0.014], ["C", 0.6684, 0.1684, 0.0137], ["C", 0.8359, 0.4987, 0.0142], ["C", 0.0032, 0.8375, 0.015], ["C", 0.004, 0.3366, 0.0144], ["Si", 0.1668, 0.667, 0.0573], ["Si", 0.3341, 0.0006, 0.057], ["Si", 0.1678, 0.1673, 0.0573], ["Si", 0.3345, 0.5005, 0.0569], ["Si", 0.5008, 0.8346, 0.0565], ["Si", 0.5002, 0.3336, 0.0566], ["Si", 0.6669, 0.667, 0.0574], ["Si", 0.8334, 0.0006, 0.0572], ["Si", 0.6666, 0.1667, 0.0569], ["Si", 0.8336, 0.4991, 0.0573], ["Si", 0.0006, 0.8343, 0.0576], ["Si", 0.0006, 0.3339, 0.0573], ["C", 0.1667, 0.5, 0.0714], ["C", 0.3333, 0.8333, 0.0714], ["C", 0.1667, 1.0, 0.0714], ["C", 0.3333, 0.3333, 0.0714], ["C", 0.5, 0.6667, 0.0714], ["C", 0.5, 0.1667, 0.0714], ["C", 0.6667, 0.5, 0.0714], ["C", 0.8333, 0.8333, 0.0714], ["C", 0.6667, 1.0, 0.0714], ["C", 0.8333, 0.3333, 0.0714], ["C", 0.0, 0.6667, 0.0714], ["C", 0.0, 0.1667, 0.0714], ["Si", 0.1667, 0.5, 0.1145], ["Si", 0.3333, 0.8333, 0.1145], ["Si", 0.1667, 1.0, 0.1145], ["Si", 0.3333, 0.3333, 0.1145], ["Si", 0.5, 0.6667, 0.1145], ["Si", 0.5, 0.1667, 0.1145], ["Si", 0.6667, 0.5, 0.1145], ["Si", 0.8333, 0.8333, 0.1145], ["Si", 0.6667, 1.0, 0.1145], ["Si", 0.8333, 0.3333, 0.1145], ["Si", 0.0, 0.6667, 0.1145], ["Si", 0.0, 0.1667, 0.1145], ["C", 0.1667, 0.6667, 0.1288], ["C", 0.3333, 0.0, 0.1288], ["C", 0.1667, 0.1667, 0.1288], ["C", 0.3333, 0.5, 0.1288], ["C", 0.5, 0.8333, 0.1288], ["C", 0.5, 0.3333, 0.1288], ["C", 0.6667, 0.6667, 0.1288], ["C", 0.8333, 0.0, 0.1288], ["C", 0.6667, 0.1667, 0.1288], ["C", 0.8333, 0.5, 0.1288], ["C", 0.0, 0.8333, 0.1288], ["C", 0.0, 0.3333, 0.1288], ["Si", 0.1667, 0.6667, 0.1717], ["Si", 0.3333, 0.0, 0.1717], ["Si", 0.1667, 0.1667, 0.1717], ["Si", 0.3333, 0.5, 0.1717], ["Si", 0.5, 0.8333, 0.1717], ["Si", 0.5, 0.3333, 0.1717], ["Si", 0.6667, 0.6667, 0.1717], ["Si", 0.8333, 0.0, 0.1717], ["Si", 0.6667, 0.1667, 0.1717], ["Si", 0.8333, 0.5, 0.1717], ["Si", 0.0, 0.8333, 0.1717], ["Si", 0.0, 0.3333, 0.1717], ["C", 1.0, 0.5, 0.1859], ["C", 0.1667, 0.8333, 0.1859], ["C", 0.0, 0.0, 0.1859], ["C", 0.1667, 0.3333, 0.1859], ["C", 0.3333, 0.6667, 0.1859], ["C", 0.3333, 0.1667, 0.1859], ["C", 0.5, 0.5, 0.1859], ["C", 0.6667, 0.8333, 0.1859], ["C", 0.5, 1.0, 0.1859], ["C", 0.6667, 0.3333, 0.1859], ["C", 0.8333, 0.6667, 0.1859], ["C", 0.8333, 0.1667, 0.1859], ["Si", 1.0, 0.5, 0.2289], ["Si", 0.1667, 0.8333, 0.2289], ["Si", 0.0, 0.0, 0.2289], ["Si", 0.1667, 0.3333, 0.2289], ["Si", 0.3333, 0.6667, 0.2289], ["Si", 0.3333, 0.1667, 0.2289], ["Si", 0.5, 0.5, 0.2289], ["Si", 0.6667, 0.8333, 0.2289], ["Si", 0.5, 1.0, 0.2289], ["Si", 0.6667, 0.3333, 0.2289], ["Si", 0.8333, 0.6667, 0.2289], ["Si", 0.8333, 0.1667, 0.2289], ["C", 0.1667, 0.6667, 0.2432], ["C", 0.3333, 0.0, 0.2432], ["C", 0.1667, 0.1667, 0.2432], ["C", 0.3333, 0.5, 0.2432], ["C", 0.5, 0.8333, 0.2432], ["C", 0.5, 0.3333, 0.2432], ["C", 0.6667, 0.6667, 0.2432], ["C", 0.8333, 0.0, 0.2432], ["C", 0.6667, 0.1667, 0.2432], ["C", 0.8333, 0.5, 0.2432], ["C", 0.0, 0.8333, 0.2432], ["C", 0.0, 0.3333, 0.2432], ["H", 0.1667, 0.6667, 0.2676], ["H", 0.3333, 0.0, 0.2676], ["H", 0.1667, 0.1667, 0.2676], ["H", 0.3333, 0.5, 0.2676], ["H", 0.5, 0.8333, 0.2676], ["H", 0.5, 0.3333, 0.2676], ["H", 0.6667, 0.6667, 0.2676], ["H", 0.8333, 0.0, 0.2676], ["H", 0.6667, 0.1667, 0.2676], ["H", 0.8333, 0.5, 0.2676], ["H", 0.0, 0.8333, 0.2676], ["H", 0.0, 0.3333, 0.2676], ["Zr", 0.8353, 0.3696, 0.9311], ["O", 0.849, 0.6851, 0.661], ["O", 0.0001, 0.4902, 0.8338], ["O", 0.1699, 0.8446, 0.6598], ["O", 0.8736, 0.6805, 0.8517], ["Zr", 0.5479, 0.6384, 0.7489], ["O", 0.1485, 0.1516, 0.9106], ["O", 0.1635, 0.8412, 0.9638], ["O", 0.5402, 0.5443, 0.8471], ["Zr", 0.046, 0.6632, 0.6898], ["O", 0.6712, 0.141, 0.8391], ["O", 0.0065, 0.3484, 0.9136], ["O", 0.9689, 0.2371, 0.818], ["O", 0.0961, 0.1085, 0.7752], ["Zr", 0.9944, 0.1869, 0.6891], ["O", 0.4884, 0.3141, 0.8937], ["O", 0.9924, 0.8059, 0.7143], ["O", 0.4971, 0.8766, 0.8674], ["O", 0.4288, 0.247, 0.776], ["O", 0.6804, 0.3699, 0.7431], ["O", 0.8801, 0.5108, 0.7857], ["O", 0.0995, 0.5662, 0.7224], ["O", 0.6633, 0.3483, 0.6604], ["Zr", 0.4968, 0.8471, 0.6942], ["O", 0.316, 0.611, 0.8363], ["O", 0.6033, 0.5665, 0.7845], ["O", 0.4874, 0.1978, 0.7093], ["O", 0.0199, 0.5184, 0.6583], ["Zr", 0.1665, 0.4341, 0.8154], ["Zr", 0.7697, 0.0467, 0.7446], ["Zr", 0.0584, 0.9066, 0.7552], ["Zr", 0.7074, 0.6824, 0.9392], ["O", 0.4989, 0.0247, 0.9609], ["Zr", 0.2621, 0.6968, 0.7535], ["O", 0.7778, 0.9317, 0.8467], ["Zr", 0.2003, 0.5058, 0.9356], ["O", 0.5313, 0.525, 0.9614], ["O", 0.2744, 0.3249, 0.8411], ["Hf", 0.2727, 0.2603, 0.751], ["O", 0.664, 0.3893, 0.8319], ["Hf", 0.1428, 0.9696, 0.9345], ["O", 0.4786, 0.9876, 0.6621], ["Hf", 0.0073, 0.6869, 0.8147], ["O", 0.678, 0.1826, 0.9075], ["O", 0.9845, 0.0066, 0.6617], ["Zr", 0.9467, 0.033, 0.8117], ["O", 0.3489, 0.6635, 0.6613], ["Zr", 0.4767, 0.401, 0.8098], ["O", 0.58, 0.0206, 0.7266], ["Zr", 0.5416, 0.161, 0.7537], ["Zr", 0.8865, 0.8554, 0.8734], ["O", 0.3358, 0.5617, 0.9018], ["O", 0.659, 0.8407, 0.7217], ["O", 0.836, 0.0171, 0.9024], ["O", 0.7554, 0.2178, 0.7729], ["Zr", 0.8159, 0.329, 0.8155], ["Zr", 0.8198, 0.8191, 0.6931], ["O", 0.666, 0.3258, 0.9614], ["Zr", 0.6713, 0.4902, 0.8713], ["O", 0.8549, 0.5069, 0.7062], ["O", 0.1364, 0.7819, 0.77], ["Zr", 0.4895, 0.1609, 0.929], ["Zr", 0.9791, 0.1523, 0.9314], ["O", 0.4511, 0.0003, 0.7865], ["O", 0.3151, 0.1581, 0.6592], ["O", 0.0098, 0.4999, 0.9618], ["O", 0.792, 0.5007, 0.9085], ["O", 0.3304, 0.1542, 0.9611], ["O", 0.31, 0.0244, 0.9056], ["O", 0.8453, 0.1745, 0.66], ["O", 0.2358, 0.0611, 0.7317], ["O", 0.3813, 0.1311, 0.8404], ["O", 0.4436, 0.7251, 0.7715], ["O", 0.0629, 0.0182, 0.8528], ["O", 0.1618, 0.3373, 0.6587], ["O", 0.0129, 0.0212, 0.9637], ["O", 0.6698, 0.6868, 0.8935], ["O", 0.9242, 0.014, 0.7194], ["Zr", 0.4081, 0.9683, 0.8291], ["O", 0.493, 0.4872, 0.662], ["Zr", 0.3307, 0.4758, 0.6885], ["O", 0.8981, 0.2461, 0.7231], ["O", 0.8454, 0.6631, 0.9653], ["Zr", 0.4605, 0.662, 0.8669], ["O", 0.9509, 0.8373, 0.9153], ["O", 0.3874, 0.6443, 0.717], ["O", 0.1681, 0.3382, 0.9623], ["Zr", 0.6954, 0.04, 0.8734], ["Zr", 0.8992, 0.4255, 0.7445], ["O", 0.7863, 0.9618, 0.7822], ["O", 0.4445, 0.4326, 0.7244], ["O", 0.6618, 0.8375, 0.6624], ["Zr", 0.3181, 0.0268, 0.6909], ["O", 0.1266, 0.509, 0.7766], ["O", 0.6883, 0.8313, 0.9623], ["O", 0.178, 0.3086, 0.7152], ["O", 0.3029, 0.8382, 0.7115], ["O", 0.2058, 0.8119, 0.8307], ["Zr", 0.6348, 0.4228, 0.7004], ["O", 0.8476, 0.1856, 0.9625], ["Zr", 0.2756, 0.1838, 0.8703], ["O", 0.3082, 0.4066, 0.7842], ["O", 0.3226, 0.6627, 0.9634], ["O", 0.6952, 0.6339, 0.7152], ["O", 0.9573, 0.8415, 0.7974]]}, "structure_after_r2scan": {"lattice_angstrom": [[9.228, 5.328, 0.0], [-9.228, 5.328, 0.0], [0.0, 0.0, 43.998]], "sites_fractional": [["Si", 0.0003, 0.501, 0.6217], ["Si", 0.165, 0.8337, 0.6222], ["Si", 0.995, 0.9989, 0.6235], ["Si", 0.1622, 0.3321, 0.6209], ["Si", 0.333, 0.6643, 0.6234], ["Si", 0.3284, 0.1648, 0.6223], ["Si", 0.4977, 0.4953, 0.6236], ["Si", 0.6637, 0.8326, 0.6238], ["Si", 0.4951, 0.9977, 0.624], ["Si", 0.6648, 0.3343, 0.6239], ["Si", 0.8339, 0.6669, 0.6234], ["Si", 0.8312, 0.1667, 0.623], ["C", 0.1685, 0.6681, 0.6084], ["C", 0.3319, 0.9998, 0.6085], ["C", 0.162, 0.1647, 0.6085], ["C", 0.3324, 0.4984, 0.6088], ["C", 0.4983, 0.8328, 0.6095], ["C", 0.4972, 0.3312, 0.6088], ["C", 0.6645, 0.6652, 0.6101], ["C", 0.8294, 0.9983, 0.6089], ["C", 0.6631, 0.1653, 0.6101], ["C", 0.832, 0.5001, 0.6088], ["C", 0.9985, 0.8342, 0.6088], ["C", 0.997, 0.3328, 0.6078], ["Si", 0.1675, 0.6672, 0.5657], ["Si", 0.3334, 0.9999, 0.5657], ["Si", 0.1655, 0.1658, 0.5656], ["Si", 0.3334, 0.4998, 0.5657], ["Si", 0.4998, 0.8334, 0.5661], ["Si", 0.4996, 0.333, 0.5659], ["Si", 0.6662, 0.6662, 0.5663], ["Si", 0.8324, 0.9993, 0.5659], ["Si", 0.6657, 0.1662, 0.5663], ["Si", 0.8329, 0.5, 0.5659], ["Si", 0.9996, 0.8336, 0.5658], ["Si", 0.9991, 0.333, 0.5653], ["C", 0.1667, 0.5, 0.5514], ["C", 0.3333, 0.8333, 0.5514], ["C", 0.1667, 1.0, 0.5514], ["C", 0.3333, 0.3333, 0.5514], ["C", 0.5, 0.6667, 0.5514], ["C", 0.5, 0.1667, 0.5514], ["C", 0.6667, 0.5, 0.5514], ["C", 0.8333, 0.8333, 0.5514], ["C", 0.6667, 1.0, 0.5514], ["C", 0.8333, 0.3333, 0.5514], ["C", 0.0, 0.6667, 0.5514], ["C", 0.0, 0.1667, 0.5514], ["Si", 0.1667, 0.5, 0.5084], ["Si", 0.3333, 0.8333, 0.5084], ["Si", 0.1667, 1.0, 0.5084], ["Si", 0.3333, 0.3333, 0.5084], ["Si", 0.5, 0.6667, 0.5084], ["Si", 0.5, 0.1667, 0.5084], ["Si", 0.6667, 0.5, 0.5084], ["Si", 0.8333, 0.8333, 0.5084], ["Si", 0.6667, 1.0, 0.5084], ["Si", 0.8333, 0.3333, 0.5084], ["Si", 0.0, 0.6667, 0.5084], ["Si", 0.0, 0.1667, 0.5084], ["C", 0.1667, 0.6667, 0.4941], ["C", 0.3333, 0.0, 0.4941], ["C", 0.1667, 0.1667, 0.4941], ["C", 0.3333, 0.5, 0.4941], ["C", 0.5, 0.8333, 0.4941], ["C", 0.5, 0.3333, 0.4941], ["C", 0.6667, 0.6667, 0.4941], ["C", 0.8333, 0.0, 0.4941], ["C", 0.6667, 0.1667, 0.4941], ["C", 0.8333, 0.5, 0.4941], ["C", 0.0, 0.8333, 0.4941], ["C", 0.0, 0.3333, 0.4941], ["Si", 0.1667, 0.6667, 0.4512], ["Si", 0.3333, 0.0, 0.4512], ["Si", 0.1667, 0.1667, 0.4512], ["Si", 0.3333, 0.5, 0.4512], ["Si", 0.5, 0.8333, 0.4512], ["Si", 0.5, 0.3333, 0.4512], ["Si", 0.6667, 0.6667, 0.4512], ["Si", 0.8333, 0.0, 0.4512], ["Si", 0.6667, 0.1667, 0.4512], ["Si", 0.8333, 0.5, 0.4512], ["Si", 0.0, 0.8333, 0.4512], ["Si", 0.0, 0.3333, 0.4512], ["C", 1.0, 0.5, 0.437], ["C", 0.1667, 0.8333, 0.437], ["C", 0.0, 0.0, 0.437], ["C", 0.1667, 0.3333, 0.437], ["C", 0.3333, 0.6667, 0.437], ["C", 0.3333, 0.1667, 0.437], ["C", 0.5, 0.5, 0.437], ["C", 0.6667, 0.8333, 0.437], ["C", 0.5, 1.0, 0.437], ["C", 0.6667, 0.3333, 0.437], ["C", 0.8333, 0.6667, 0.437], ["C", 0.8333, 0.1667, 0.437], ["Si", 1.0, 0.5, 0.3939], ["Si", 0.1667, 0.8333, 0.3939], ["Si", 0.0, 0.0, 0.3939], ["Si", 0.1667, 0.3333, 0.3939], ["Si", 0.3333, 0.6667, 0.3939], ["Si", 0.3333, 0.1667, 0.3939], ["Si", 0.5, 0.5, 0.3939], ["Si", 0.6667, 0.8333, 0.3939], ["Si", 0.5, 1.0, 0.3939], ["Si", 0.6667, 0.3333, 0.3939], ["Si", 0.8333, 0.6667, 0.3939], ["Si", 0.8333, 0.1667, 0.3939], ["C", 0.1667, 0.6667, 0.3796], ["C", 0.3333, 0.0, 0.3796], ["C", 0.1667, 0.1667, 0.3796], ["C", 0.3333, 0.5, 0.3796], ["C", 0.5, 0.8333, 0.3796], ["C", 0.5, 0.3333, 0.3796], ["C", 0.6667, 0.6667, 0.3796], ["C", 0.8333, 0.0, 0.3796], ["C", 0.6667, 0.1667, 0.3796], ["C", 0.8333, 0.5, 0.3796], ["C", 0.0, 0.8333, 0.3796], ["C", 0.0, 0.3333, 0.3796], ["H", 0.1667, 0.6667, 0.3553], ["H", 0.3333, 0.0, 0.3553], ["H", 0.1667, 0.1667, 0.3553], ["H", 0.3333, 0.5, 0.3553], ["H", 0.5, 0.8333, 0.3553], ["H", 0.5, 0.3333, 0.3553], ["H", 0.6667, 0.6667, 0.3553], ["H", 0.8333, 0.0, 0.3553], ["H", 0.6667, 0.1667, 0.3553], ["H", 0.8333, 0.5, 0.3553], ["H", 0.0, 0.8333, 0.3553], ["H", 0.0, 0.3333, 0.3553], ["Si", 0.0032, 0.5006, 0.9998], ["Si", 0.1677, 0.833, 0.0007], ["Si", 0.0014, 0.0014, 0.0013], ["Si", 0.1692, 0.3333, 0.0005], ["Si", 0.3345, 0.6678, 0.0003], ["Si", 0.3337, 0.1636, 0.9989], ["Si", 0.505, 0.5027, 0.9988], ["Si", 0.6702, 0.8336, 0.9995], ["Si", 0.5, 0.0016, 0.998], ["Si", 0.6665, 0.3309, 0.9994], ["Si", 0.8367, 0.6657, 0.0017], ["Si", 0.835, 0.1685, 0.9999], ["C", 0.1674, 0.6666, 0.0144], ["C", 0.3347, 0.9997, 0.0143], ["C", 0.1697, 0.1675, 0.0141], ["C", 0.3366, 0.5006, 0.0136], ["C", 0.5025, 0.8353, 0.0127], ["C", 0.5004, 0.3327, 0.0127], ["C", 0.6691, 0.6673, 0.0148], ["C", 0.8345, 0.0016, 0.014], ["C", 0.6675, 0.1661, 0.0137], ["C", 0.8345, 0.4969, 0.0139], ["C", 0.0015, 0.8346, 0.0149], ["C", 0.0026, 0.3341, 0.0142], ["Si", 0.1665, 0.6664, 0.0572], ["Si", 0.3338, 0.0001, 0.057], ["Si", 0.1676, 0.1669, 0.0572], ["Si", 0.3341, 0.4999, 0.0569], ["Si", 0.5005, 0.834, 0.0565], ["Si", 0.4999, 0.333, 0.0565], ["Si", 0.6667, 0.6667, 0.0573], ["Si", 0.8331, 0.0001, 0.0571], ["Si", 0.6665, 0.1663, 0.0568], ["Si", 0.8333, 0.4987, 0.0571], ["Si", 0.0002, 0.8338, 0.0575], ["Si", 0.0003, 0.3335, 0.0572], ["C", 0.1667, 0.5, 0.0714], ["C", 0.3333, 0.8333, 0.0714], ["C", 0.1667, 1.0, 0.0714], ["C", 0.3333, 0.3333, 0.0714], ["C", 0.5, 0.6667, 0.0714], ["C", 0.5, 0.1667, 0.0714], ["C", 0.6667, 0.5, 0.0714], ["C", 0.8333, 0.8333, 0.0714], ["C", 0.6667, 1.0, 0.0714], ["C", 0.8333, 0.3333, 0.0714], ["C", 0.0, 0.6667, 0.0714], ["C", 0.0, 0.1667, 0.0714], ["Si", 0.1667, 0.5, 0.1145], ["Si", 0.3333, 0.8333, 0.1145], ["Si", 0.1667, 1.0, 0.1145], ["Si", 0.3333, 0.3333, 0.1145], ["Si", 0.5, 0.6667, 0.1145], ["Si", 0.5, 0.1667, 0.1145], ["Si", 0.6667, 0.5, 0.1145], ["Si", 0.8333, 0.8333, 0.1145], ["Si", 0.6667, 1.0, 0.1145], ["Si", 0.8333, 0.3333, 0.1145], ["Si", 0.0, 0.6667, 0.1145], ["Si", 0.0, 0.1667, 0.1145], ["C", 0.1667, 0.6667, 0.1288], ["C", 0.3333, 0.0, 0.1288], ["C", 0.1667, 0.1667, 0.1288], ["C", 0.3333, 0.5, 0.1288], ["C", 0.5, 0.8333, 0.1288], ["C", 0.5, 0.3333, 0.1288], ["C", 0.6667, 0.6667, 0.1288], ["C", 0.8333, 0.0, 0.1288], ["C", 0.6667, 0.1667, 0.1288], ["C", 0.8333, 0.5, 0.1288], ["C", 0.0, 0.8333, 0.1288], ["C", 0.0, 0.3333, 0.1288], ["Si", 0.1667, 0.6667, 0.1717], ["Si", 0.3333, 0.0, 0.1717], ["Si", 0.1667, 0.1667, 0.1717], ["Si", 0.3333, 0.5, 0.1717], ["Si", 0.5, 0.8333, 0.1717], ["Si", 0.5, 0.3333, 0.1717], ["Si", 0.6667, 0.6667, 0.1717], ["Si", 0.8333, 0.0, 0.1717], ["Si", 0.6667, 0.1667, 0.1717], ["Si", 0.8333, 0.5, 0.1717], ["Si", 0.0, 0.8333, 0.1717], ["Si", 0.0, 0.3333, 0.1717], ["C", 1.0, 0.5, 0.1859], ["C", 0.1667, 0.8333, 0.1859], ["C", 0.0, 0.0, 0.1859], ["C", 0.1667, 0.3333, 0.1859], ["C", 0.3333, 0.6667, 0.1859], ["C", 0.3333, 0.1667, 0.1859], ["C", 0.5, 0.5, 0.1859], ["C", 0.6667, 0.8333, 0.1859], ["C", 0.5, 1.0, 0.1859], ["C", 0.6667, 0.3333, 0.1859], ["C", 0.8333, 0.6667, 0.1859], ["C", 0.8333, 0.1667, 0.1859], ["Si", 1.0, 0.5, 0.2289], ["Si", 0.1667, 0.8333, 0.2289], ["Si", 0.0, 0.0, 0.2289], ["Si", 0.1667, 0.3333, 0.2289], ["Si", 0.3333, 0.6667, 0.2289], ["Si", 0.3333, 0.1667, 0.2289], ["Si", 0.5, 0.5, 0.2289], ["Si", 0.6667, 0.8333, 0.2289], ["Si", 0.5, 1.0, 0.2289], ["Si", 0.6667, 0.3333, 0.2289], ["Si", 0.8333, 0.6667, 0.2289], ["Si", 0.8333, 0.1667, 0.2289], ["C", 0.1667, 0.6667, 0.2432], ["C", 0.3333, 0.0, 0.2432], ["C", 0.1667, 0.1667, 0.2432], ["C", 0.3333, 0.5, 0.2432], ["C", 0.5, 0.8333, 0.2432], ["C", 0.5, 0.3333, 0.2432], ["C", 0.6667, 0.6667, 0.2432], ["C", 0.8333, 0.0, 0.2432], ["C", 0.6667, 0.1667, 0.2432], ["C", 0.8333, 0.5, 0.2432], ["C", 0.0, 0.8333, 0.2432], ["C", 0.0, 0.3333, 0.2432], ["H", 0.1667, 0.6667, 0.2676], ["H", 0.3333, 0.0, 0.2676], ["H", 0.1667, 0.1667, 0.2676], ["H", 0.3333, 0.5, 0.2676], ["H", 0.5, 0.8333, 0.2676], ["H", 0.5, 0.3333, 0.2676], ["H", 0.6667, 0.6667, 0.2676], ["H", 0.8333, 0.0, 0.2676], ["H", 0.6667, 0.1667, 0.2676], ["H", 0.8333, 0.5, 0.2676], ["H", 0.0, 0.8333, 0.2676], ["H", 0.0, 0.3333, 0.2676], ["Zr", 0.8325, 0.3577, 0.9315], ["O", 0.8443, 0.6788, 0.6607], ["O", 0.9943, 0.47, 0.8334], ["O", 0.1655, 0.8376, 0.6597], ["O", 0.8695, 0.664, 0.8514], ["Zr", 0.5438, 0.626, 0.7487], ["O", 0.145, 0.142, 0.9103], ["O", 0.1611, 0.8348, 0.9639], ["O", 0.5374, 0.5292, 0.8468], ["Zr", 0.0477, 0.656, 0.6902], ["O", 0.667, 0.1227, 0.8393], ["O", 0.0041, 0.3389, 0.9137], ["O", 0.9643, 0.2192, 0.8166], ["O", 0.0912, 0.0919, 0.7749], ["Zr", 0.9897, 0.1763, 0.6886], ["O", 0.4841, 0.3014, 0.893], ["O", 0.9888, 0.7967, 0.7136], ["O", 0.4933, 0.8583, 0.8669], ["O", 0.4248, 0.2331, 0.7758], ["O", 0.6791, 0.354, 0.7428], ["O", 0.8734, 0.4924, 0.7858], ["O", 0.0989, 0.5482, 0.7213], ["O", 0.6613, 0.3436, 0.6604], ["Zr", 0.4927, 0.8348, 0.6934], ["O", 0.3101, 0.5908, 0.8363], ["O", 0.5988, 0.5525, 0.784], ["O", 0.4833, 0.1879, 0.7092], ["O", 0.0164, 0.5142, 0.6581], ["Zr", 0.1603, 0.4168, 0.8147], ["Zr", 0.7631, 0.0316, 0.7447], ["Zr", 0.0541, 0.8918, 0.755], ["Zr", 0.6986, 0.6764, 0.9396], ["O", 0.497, 0.0178, 0.9612], ["Zr", 0.2566, 0.6816, 0.7528], ["O", 0.775, 0.9182, 0.8468], ["Zr", 0.1973, 0.5006, 0.936], ["O", 0.525, 0.5195, 0.9616], ["O", 0.2719, 0.3056, 0.8399], ["Hf", 0.2673, 0.2444, 0.7507], ["O", 0.6564, 0.3702, 0.8316], ["Hf", 0.1395, 0.9612, 0.9348], ["O", 0.4753, 0.98, 0.662], ["Hf", 0.0002, 0.6684, 0.8143], ["O", 0.6733, 0.1693, 0.9079], ["O", 0.9809, 1.0, 0.6614], ["Zr", 0.9406, 0.0142, 0.8117], ["O", 0.3466, 0.6567, 0.6611], ["Zr", 0.4724, 0.3877, 0.8094], ["O", 0.5724, 0.0058, 0.7263], ["Zr", 0.5354, 0.1461, 0.7536], ["Zr", 0.8822, 0.839, 0.8734], ["O", 0.3325, 0.5483, 0.9022], ["O", 0.6533, 0.8284, 0.7213], ["O", 0.8341, 0.0056, 0.9026], ["O", 0.7468, 0.1988, 0.7732], ["Zr", 0.8092, 0.3096, 0.8154], ["Zr", 0.8151, 0.8084, 0.6927], ["O", 0.6639, 0.321, 0.9613], ["Zr", 0.6668, 0.4732, 0.871], ["O", 0.8556, 0.5009, 0.7071], ["O", 0.1263, 0.7611, 0.7691], ["Zr", 0.486, 0.1517, 0.9296], ["Zr", 0.9774, 0.1448, 0.9313], ["O", 0.4428, 0.9833, 0.7861], ["O", 0.3137, 0.1519, 0.6593], ["O", 0.0068, 0.4944, 0.9617], ["O", 0.7928, 0.4854, 0.907], ["O", 0.3283, 0.1493, 0.9611], ["O", 0.3071, 0.014, 0.9063], ["O", 0.8433, 0.1701, 0.6598], ["O", 0.2337, 0.0457, 0.7319], ["O", 0.3724, 0.1036, 0.8414], ["O", 0.4365, 0.7096, 0.7714], ["O", 0.0584, 0.0012, 0.8525], ["O", 0.1578, 0.331, 0.6587], ["O", 0.0101, 0.0143, 0.9636], ["O", 0.6663, 0.6731, 0.8934], ["O", 0.9176, 0.0025, 0.7188], ["Zr", 0.4026, 0.9452, 0.8289], ["O", 0.4885, 0.4823, 0.6616], ["Zr", 0.3264, 0.4639, 0.6886], ["O", 0.8927, 0.2322, 0.7234], ["O", 0.8395, 0.6598, 0.9648], ["Zr", 0.4547, 0.6436, 0.867], ["O", 0.9519, 0.8279, 0.9147], ["O", 0.3849, 0.6332, 0.7169], ["O", 0.1663, 0.3331, 0.9623], ["Zr", 0.6898, 0.0245, 0.8742], ["Zr", 0.8983, 0.4119, 0.7443], ["O", 0.7817, 0.9419, 0.7815], ["O", 0.4406, 0.4198, 0.7242], ["O", 0.6592, 0.8319, 0.662], ["Zr", 0.3161, 0.0173, 0.6902], ["O", 0.1205, 0.4934, 0.7761], ["O", 0.6839, 0.8284, 0.9622], ["O", 0.1743, 0.2927, 0.7148], ["O", 0.2939, 0.8227, 0.7104], ["O", 0.2, 0.7897, 0.8295], ["Zr", 0.6346, 0.4124, 0.701], ["O", 0.8453, 0.1791, 0.9624], ["Zr", 0.2708, 0.166, 0.8701], ["O", 0.3029, 0.3917, 0.7834], ["O", 0.3217, 0.6572, 0.9633], ["O", 0.692, 0.6231, 0.7154], ["O", 0.9541, 0.8259, 0.7973]]}, "definitions": "The barrier for holes is the channel's valence edge less the insulator's, and that for electrons is the insulator's conduction edge less the channel's. By our own rule, the glass's valence edge passes over one filled level for every 20 anions, which in oxides usually puts it 0.2 to 0.7 eV under the highest, and with nitrogen can put it further. Its conduction edge passes over up to as many empty levels that are spread over fewer than ten atoms.", "run_times": ["r²SCAN and HSE06 on the channel's crystal (8 atoms): 8 s on 16 vCPUs (Intel Xeon).", "melt, quench and vibrations of the glass with PET-MAD, 6 runs (99 atoms): 2,124 to 2,845 s each on 4 vCPUs (AMD EPYC).", "r²SCAN relaxation of the glass in the DFT code, 6 runs (99 atoms): 138 to 307 s each on 16 vCPUs (AMD EPYC).", "levels of the glass in the DFT code, once with HSE06 and twice with dielectric-dependent PBE0, 6 runs (99 atoms): 221 to 571 s each on 16 vCPUs (AMD EPYC, Intel Xeon).", "melt and quench of the insulator on the channel with PET-MAD, 10 runs (273 atoms): 1,238 to 2,720 s each on 16 vCPUs (AMD EPYC).", "r²SCAN relaxation of the stack in the DFT code, 10 runs (369 atoms): 180 to 491 s each on 16 vCPUs (AMD EPYC)."]}